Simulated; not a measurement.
{"formula": "Be2GeSiAs4", "space_group": "I-4", "property": "point defect", "of": {"defect": "As vacancy"}, "method": {"name": "HSE06 supercell at one k-point, with the atoms held where r²SCAN left them after a search in PBEsol, and corrected for its size", "program": "VASP 6.6.1, with our DFT code for the band gap and the permittivities, our DFT code for the step to the valence-band top, and pydefect 0.10.1 for the correction", "known_error": "Seven anion vacancies' levels were 0.5 eV from measured ones on average. Any check of this hybrid's levels against measurement, here or in the notes, used r²SCAN's step from the supercell's highest filled level to the valence-band top. None was repeated with the hybrid's own step, which is used here. That step is calculated in our DFT code, and is taken to be the same in VASP."}, "notes": ["Charges from +3 to −1 were calculated, in a supercell of 48 atoms whose images lie 10.0 Å apart. There, at one mean-value k-point, away from Γ, VASP relaxed twelve defect structures with PBEsol, and then, with r²SCAN, the best at each charge that the defect held. A relaxation stops, often at its first step in the second functional, once it is predicted to gain under 4 meV more in the first or 8 meV in the second, and that gain is counted. One that runs out of steps may have up to 50 meV left. The size correction (after Kumagai and Oba) uses a static permittivity of 11.3 to 11.6 by axis."], "structure": {"cell": {"a": 5.367, "c": 10.745}, "sites": [["Be", "2a", 0, 0, 0], ["Be", "2c", 0, 0.5, 0.25], ["Ge", "2b", 0, 0, 0.5], ["Si", "2d", 0, 0.5, 0.75], ["As", "8g", 0.2274, 0.2441, 0.1273]], "relaxed_in": "r²SCAN", "starting_structure": "a calculated one from the Open Quantum Materials Database"}, "values": {"host_band_gap_eV": 1.26, "stable_charges": [1, 0, -1], "transition_levels": [{"charges": "+1/0", "above_valence_band_eV": 0.33, "below_conduction_band_eV": 0.93}, {"charges": "0/-1", "above_valence_band_eV": 0.88, "below_conduction_band_eV": 0.38}]}, "ground_state": {"method": "r²SCAN", "program": "our DFT code", "energy_above_hull_meV_per_atom": 0, "magnetic_order": "none"}, "notes_on_the_results": {"notes": ["VASP then ran HSE06 on three of the defect's structures and on the perfect cell, with the atoms held. Those are the states that were stable in r²SCAN or might become so, and the hybrid hasn't tested any other charge. The valence-band top is the perfect cell's highest level, moved by HSE06's own step from its k-point to the true top, and the gap of 1.3 eV is HSE06's by our DFT code. The step from the perfect cell's highest filled level to the valence-band top is 0.63 eV, by two HSE06 runs in our DFT code on r²SCAN's structures: the perfect supercell at its one k-point, and the crystal's own cell on a k-mesh. Having only one k-point shifts that level, usually downwards through the exact exchange, and counting the step from it cancels that error.", "As the Fermi level rises through the gap, the defect's charge goes from +1 to 0, then −1. (+1/0) lies 0.33 eV above the valence-band top and 0.93 eV below the conduction-band bottom. (0/−1) lies 0.88 eV above the valence-band top and 0.38 eV below the conduction-band bottom.", "Counting from the valence-band top, the study from r²SCAN's energies, in the same gap, has (+1/0) at 0.30 eV; (0/−1) at 0.89 eV.", "At a charge of +1, its 2 nearest Be (at first 2.26 Å away) move about 0.4 Å outwards, its nearest Si (at first 2.37 Å away) moves about 0.1 Å inwards, and its nearest Ge (at first 2.43 Å away) moves about 0.3 Å inwards. At a charge of 0, with one unpaired electron and 50% of the atoms' spin on one Si and one Ge, its 2 nearest Be (at first 2.26 Å away) move about 0.35 Å outwards, its nearest Si (at first 2.37 Å away) moves about 0.15 Å inwards, and its nearest Ge (at first 2.43 Å away) moves about 0.4 Å inwards. At a charge of −1, its 2 nearest Be (at first 2.26 Å away) move about 0.25 Å outwards, its nearest Si (at first 2.37 Å away) moves about 0.3 Å inwards, and its nearest Ge (at first 2.43 Å away) moves about 0.4 Å inwards.", "The remaining notes are on the crystal's structure and ground state.", "At its size, the gap in r²SCAN is typically 20 to 40% too narrow, by our tests, and can be under half the real one."]}, "run_times": {"this_property": ["Our DFT code, r²SCAN single point (8 atoms, 75 k-points): 5 s on 4 vCPUs (AMD EPYC).", "Our DFT code, HSE06 single point with band energies (8 atoms, 5×5×5 k-mesh, bands at 2 k-points): 59 s on 16 vCPUs (AMD EPYC).", "Our DFT code, r²SCAN single point with band energies (8 atoms, 128 k-points, bands at 4 k-points): 10 s on 4 vCPUs (AMD EPYC).", "Our DFT code, r²SCAN DFPT Γ-point phonons, permittivity and Born charges with their ground state (8 atoms, 128 k-points, 432-point k-mesh for the density and further k-points of its own for the field's response): 75 s on 16 vCPUs (AMD EPYC).", "pydefect, finite-size charge corrections, 13 runs: 2 to 3 s each on 4 vCPUs, summing to 27 s.", "Our DFT code, HSE06 single point of the perfect supercell for the step to the valence-band top (48 atoms, 1 k-point): 54 s on 16 vCPUs (Intel Xeon).", "Our DFT code, HSE06 single point with band edges for the step to the valence-band top (8 atoms, 125 k-points): 56 s on 16 vCPUs (Intel Xeon).", "Its runs, timed or not, include those on the perfect crystal, and the semilocal search for the defect's structures."]}}